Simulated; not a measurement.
{"formula": "SrGa2Si2O8", "space_group": "P2_1/c", "property": "point defect", "of": {"defect": "Si on Ga's site", "site": ["Ga", "4e", 0.0731, 0.6902, 0.0534]}, "method": {"name": "DD-RSH-CAM supercell at one k-point, with the atoms held where r²SCAN left them after a search in PBEsol, and corrected for its size", "program": "VASP 6.6.1, with our DFT code for the band gap and the permittivities, and pydefect 0.10.1 for the correction"}, "notes": ["Charges from +1 to −1 were calculated, in a supercell of 104 atoms whose images lie 12.2 Å apart. There, at one mean-value k-point, away from Γ, VASP relaxed twelve defect structures with PBEsol, and then, with r²SCAN, the best at each charge that the defect held. A relaxation stops, often at its first step in the second functional, once it is predicted to gain under 4 meV more in the first or 8 meV in the second, and that gain is counted. One that runs out of steps may have up to 50 meV left. The size correction (after Kumagai and Oba) uses a static permittivity of 6.5 to 7.1 by axis. Of two sites it is on the one that is lowest at a charge of +1, by 0.02 eV in PBEsol. Its other charges were started only there, and on another site its levels may differ.", "Only the nearest neighbours are listed, so longer bonds may be left out.", "In our tests on nine oxides of Zn, Cd or main-group metals, DD-RSH-CAM's gap was always wider than the measured one, by 0.7 eV on average. So this gap may be too wide, and levels may lie nearer one edge or both than is given.", "The remaining notes are on the crystal's structure and ground state.", "The gap in r²SCAN is typically 20 to 30% too narrow, by our tests."], "caution": "Some of these results are doubtful; see the notes after them.", "structure": {"cell": {"a": 8.406, "b": 9.512, "c": 9.01, "beta": 90.72}, "sites": [["Sr", "4e", 0.2484, 0.0865, 0.1113], ["Ga", "4e", 0.0731, 0.6902, 0.0534], ["Ga", "4e", 0.4305, 0.0747, 0.7282], ["Si", "4e", 0.0595, 0.0817, 0.7435], ["Si", "4e", 0.4463, 0.7008, 0.062], ["O", "4e", 0.0115, 0.0689, 0.3098], ["O", "4e", 0.0593, 0.6285, 0.6232], ["O", "4e", 0.0635, 0.1932, 0.6074], ["O", "4e", 0.2365, 0.0741, 0.8197], ["O", "4e", 0.2747, 0.6441, 0.0067], ["O", "4e", 0.4261, 0.1965, 0.5727], ["O", "4e", 0.4382, 0.6363, 0.6193], ["O", "4e", 0.4842, 0.0985, 0.3058]], "relaxed_in": "r²SCAN", "starting_structure": "a calculated one from the Materials Project"}, "values": {"host_band_gap_eV": 8.6, "stable_charges": null, "transition_levels": [{"charges": "+1/0", "above_valence_band_eV": null, "below_conduction_band_eV": null}, {"charges": "0/-1", "above_valence_band_eV": null, "below_conduction_band_eV": null}]}, "ground_state": {"method": "r²SCAN", "program": "our DFT code", "energy_above_hull_meV_per_atom": 0, "magnetic_order": "none"}, "notes_on_the_results": {"notes": ["VASP then ran DD-RSH-CAM on three of the defect's structures and on the perfect cell, with the atoms held. Those are the states that were stable in r²SCAN or might become so, and the hybrid hasn't tested any other charge. The valence-band top is the perfect cell's highest level, moved by r²SCAN's step from its k-point to the true top, and the gap of 8.6 eV is DD-RSH-CAM's by our DFT code. DD-RSH-CAM's share of exact exchange falls from 100% at short range to 37% at long range, which is the inverse of the crystal's electronic permittivity, and is half way between at 0.4 Å.", "As the Fermi level rises through the gap, the defect's charge seems to go from +1 to 0, then −1. (+1/0) isn't settled: at a charge of 0, the study in r²SCAN, with self-interaction taken out, traps its electron, and the hybrid binds it less than that study does, and by under 0.6 eV if at all, on a structure from that study. Whatever that state's energy, the charges +1 and −1 cross 8.48 eV above the valence-band top and 0.12 eV below the conduction-band bottom, so the donor level is at least that deep. (0/−1) isn't settled: at a charge of 0, the study in r²SCAN, with self-interaction taken out, traps its electron, and the hybrid binds it less than that study does, and by under 0.6 eV if at all, on a structure from that study. The charge of −1 may not be stable at all, since the state at a charge of 0 may lie lower.", "Counting from the valence-band top, the study from r²SCAN's energies, in HSE06's gap of 6.0 eV, has (+1/0) at 5.53 eV. That puts (+1/0) 0.44 eV below HSE06's conduction-band bottom. That study's energy at a charge of 0 isn't plain r²SCAN's, whose self-interaction tends to spread a carrier. The trapped electron's energy is taken from its orbital, as calculated in the same structure without that carrier.", "At a charge of +1, it has 4 O at 1.63 Å, where Ga had 4 O at 1.80 to 1.84 Å. At a charge of −1, it has 4 O at 1.75 to 1.81 Å, where Ga had 4 O at 1.80 to 1.84 Å, and lies 0.4 Å off the site.", "With self-interaction taken out, the study in r²SCAN traps an electron 0.44 eV from the conduction-band bottom, at a charge of 0. Methods can differ by half an eV or more on such a carrier, even on one structure.", "These further numbers aren't settled. A state at a charge of 0 isn't counted, since a carrier is bound less than in r²SCAN with its self-interaction taken out. If it is counted, then by DD-RSH-CAM's own states, at +1, 0 and −1, the metastable (+1/0) lies 0.04 eV below the conduction-band bottom.", "No starting structure put a second electron into the first one's distortion, so a state with two may lie lower than any here, which would deepen its level or add one.", "The remaining notes are on the crystal's structure and ground state.", "Learned potentials relaxed some other structures of this formula and put them higher, and DFT didn't calculate them, so one may still be lower."], "on_the_method": {"known_error": "This sort of defect wasn't checked systematically, but donors' levels deeper than 0.1 eV were 0.4 eV from measured ones on average, and anion vacancies' 0.2 eV."}}, "run_times": {"this_property": ["Our DFT code, r²SCAN DFPT permittivity and Born charges with their ground state (52 atoms, 16 k-points, further k-points of its own for the field's response): 47 s on 16 vCPUs (AMD EPYC).", "Our DFT code, RPA@r²SCAN dielectric matrix at one q-point with its ground state (52 atoms, 1 k-point, 3,005 empty bands, 100 eV screening cutoff): 89 s on 16 vCPUs (AMD EPYC).", "Our DFT code, DD-RSH-CAM single point (52 atoms, 8 k-points): 84 s on 32 vCPUs (AMD EPYC).", "Our DFT code, r²SCAN single point (52 atoms, 16 k-points): 17 s on 16 vCPUs (Intel Xeon).", "Our DFT code, HSE06 single point (52 atoms, 8 k-points): 2.5 min on 32 vCPUs (Intel Xeon).", "Our DFT code, r²SCAN single point with band energies (52 atoms, 36 k-points, bands at 4 k-points): 33 s on 16 vCPUs (Intel Xeon).", "Our DFT code, r²SCAN DFPT Γ-point phonons, permittivity and Born charges with their ground state (52 atoms, 16 k-points, further k-points of its own for the field's response): 5.0 min on 16 vCPUs (Intel Xeon).", "pydefect, finite-size charge corrections, 20 runs: 2 to 3 s each on 4 vCPUs (AMD EPYC), summing to 45 s.", "Its runs, timed or not, include those on the perfect crystal, and the semilocal search for the defect's structures."]}}